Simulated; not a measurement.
{"formula": "HfZr2Pt", "space_group": "P4/mmm", "property": "optical response and colour of a metal", "method": {"name": "r²SCAN", "program": "dft", "known_error": "In our tests on 21 metals, its reflectance near 633 nm missed the measured one by 4 percentage points in the median, but by 19 to 28 in copper, TiN and AuAl₂, and in an earlier test by 38 in VN."}, "notes": ["The spectrum is that of independent particles, without local fields or spin–orbit coupling. The free electrons' damping isn't calculated, but taken as 0.1 eV. The transitions between bands are smeared by 0.1 eV, and their lifetimes, which would smooth peaks and dips, are left out.", "A reflectance is a flat surface's at normal incidence, and the colour is that of its mirror reflection in daylight. They and ε are means over polarisations. The film is free-standing and has that mean ε, and the sunlight is AM1.5G. The sphere is far smaller than the wavelength, and a value for a range is a mean over photon energy.", "The lowest plasmon is taken as the first energy at which ε₁ rises through zero with an ε₂ under 2, or under 5 if that zero is sharp. The strongest peak of energy loss can lie far higher. Over 8 eV ε₁ often grazes zero, so the plasmon can be many eV wide, and another zero could have counted. Its energy hasn't been tested against measurement."], "structure": {"cell": {"a": 3.344, "c": 7.298}, "sites": [["Hf", "1a", 0, 0, 0], ["Zr", "2h", 0.5, 0.5, 0.2734], ["Pt", "1b", 0, 0, 0.5]], "relaxed_in": "r²SCAN", "starting_structure": "a calculated one from the Alexandria database"}, "values": {"unscreened_plasma_energy_of_free_electrons_eV": 4.31, "least_unscreened_plasma_energy_over_polarisations_eV": 3.5, "polarisation_of_plasmon_and_onset": "across c", "lowest_plasmon_eV": 16.09, "interband_onset_eV": null, "reflectance_percent": {"450 nm": 52, "550 nm": 64, "633 nm": 65, "650 nm": 65}, "permittivity_at_633_nm": {"ε1": -9.9, "ε2": 28}, "interband_ε2": {"0.5 eV": 74, "0.75 eV": 57, "1 eV": 39, "1.25 eV": 35, "1.5 eV": 34, "2 eV": 26, "3 eV": 12, "5 eV": 13}, "plasmonic_quality_−ε1/ε2_at_633_nm": 0.35, "colour_CIELAB": {"L*": 84, "a*": -2, "b*": 10, "C*": 10}, "sunlight_absorbed_by_an_opaque_piece_percent": 37, "daylight_through_a_10_nm_film_percent": 21, "width_of_hyperbolic_range_eV": 0.0, "absorption_of_a_small_sphere_in_water_um2_per_um3": {"400 to 700 nm": 16, "700 to 1350 nm": 4.1}, "mean_interband_ε2_from_800_to_2500_nm": 45}, "ground_state": {"method": "r²SCAN", "program": "dft", "energy_above_hull_meV_per_atom": 82, "magnetic_order": "none"}, "notes_on_the_results": {"notes": ["The free electrons' plasma energy is 4.31 eV (4.7 across c and 3.5 along c). The plasmon is given for light polarised across c, where the crystal conducts best. That polarisation's ε₁ first rises through zero at 1.11 eV, but with an ε₂ of 40 that is too damped to count as a plasmon. The lowest zero that is sharp, or has little loss, is the plasmon at 16.09 eV.", "Up to 8 eV, the mean ε₂ of the transitions between bands has a local peak of 13 at 5.0 eV. For light polarised across c, the ε₂ of the transitions between bands is already over 1 at 0.3 eV, the lowest energy that is looked at, so no onset is given. A clear window, in which it stays under 1 just above the plasmon, is looked for only where the plasmon lies under 5 eV.", "At 633 nm, depending on the polarisation, it reflects 68% across c and 60% along c, a contrast of 8 points.", "The absorption of a small sphere of it in water has no strong, clear peak between 0.5 and 5 eV, but rises to 43 μm² per μm³ by 5 eV. The sphere's plasmon needs ε₁ near −3.5 and a small ε₂.", "From 2.55 eV to 3.36 eV, ε₁ is negative for one polarisation and positive for another, and that is the widest of several such stretches. But to count as hyperbolic it has to be larger in size than ε₂ in both, and no such range is 0.05 eV wide. Within that stretch it comes nearest at 3.12 eV, where ε is −2.6 + 10i across c and 3.4 + 14i along c."]}, "run_times": {"this_property": ["r²SCAN single point with independent-particle optics (4 atoms, 726 k-points, 363-point k-mesh for the optics, 81 bands, k·p interpolation between the k-points): 38 s on 4 vCPUs (Intel Xeon)."]}}